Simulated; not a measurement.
{"formula": "Y6IrIn2", "space_group": "Amm2", "property": "relaxed structure and formation energy", "method": {"name": "r²SCAN", "program": "dft", "known_error": "On alloys and other crystals with few anions or none in our tests, it missed measured formation enthalpies by 0.05 eV per atom and volumes by 1.5% on average. Its competing phases and elements may have used any of our builds. Put on one zero, their energies agreed within 0.13 meV per atom in nine of ten, but about one magnetic run in fifty ended in another state."}, "notes": ["A learned potential took the relaxation's first steps, and DFT finished it. No distortion of lower symmetry was looked for, except any that an order of spins or orbitals brings, so the crystal may be unstable against one.", "The values with spin–orbit coupling rest on a further run, with no atom moved and the spins started along c. All the others leave it out.", "The hull is built from a list of measured and predicted phases of these elements, in the same method. Most of those were relaxed by a learned potential and then loosely by DFT, which in a few left the potential's cell as it was.", "In our tests the cohesive energies of 22 transition metals missed by 0.4 eV per atom on average, and a compound carries its elements' errors in proportion.", "The states at the Fermi level are averaged over about 0.1 eV.", "A label such as Y1 counts that element's sites, in the structure's order.", "The formation energy is relative to hcp Y (ferromagnetic in r²SCAN, unlike the real metal; the moments lower that metal by about 40 meV per Y atom), fcc Ir and tetragonal In.", "Our list of phases has no other structure of this formula, so none was compared.", "r²SCAN can give a metal moments that are too large, or that the real one lacks, and can choose the wrong order."], "structure": {"cell": {"a": 3.886, "b": 15.171, "c": 8.57}, "sites": [["Y", "2a", 0, 0, 0], ["Y", "2b", 0.5, 0, 0.3749], ["Y", "4d", 0, 0.1999, 0.4085], ["Y", "4e", 0.5, 0.1227, 0.7274], ["Ir", "2a", 0, 0, 0.6278], ["In", "4e", 0.5, 0.165, 0.108]], "relaxed_in": "r²SCAN", "before_relaxation": {"source": "a calculated one from the Alexandria database", "space_group": "Amm2", "cell": {"a": 3.895, "b": 14.922, "c": 8.659}, "sites": [["Y", "2a", 0, 0, 0], ["Y", "2b", 0.5, 0, 0.3605], ["Y", "4d", 0, 0.1955, 0.4103], ["Y", "4e", 0.5, 0.12, 0.7271], ["Ir", "2a", 0, 0, 0.6001], ["In", "4e", 0.5, 0.1673, 0.1057]]}}, "values": {"formation_energy_eV_per_atom": -0.582, "energy_above_hull_meV_per_atom": 44, "cohesive_energy_eV_per_atom": 4.65, "band_gap_eV": 0.0, "states_at_fermi_level_per_eV_per_atom": 0.86, "unenhanced_sommerfeld_coefficient_mJ_per_K2_per_mol_of_atoms": 2.03, "density_g_per_cm3": 6.28, "volume_Å3_per_atom": 28.07, "magnetic_order": "ferromagnetic", "kind_of_order_is_decided_in_this_method": true, "net_moment_μB_per_formula_unit": 2.21, "formation_energy_with_spin_orbit_eV_per_atom": -0.582, "band_gap_with_spin_orbit_eV": 0.0, "states_at_fermi_level_with_spin_orbit_per_eV_per_atom": 0.88, "dimensions_of_bonding": 3, "is_polar": true, "nearest_neighbours_Å": {"Y–Ir": 2.82, "Y–In": 3.27}, "neighbours": {"Y1": "1 Ir at 3.19 Å, 4 In at 3.30 Å and 8 Y (4 at 3.56, 2 at 3.76 and 2 at 3.89 Å)", "Y2": "2 Ir at 2.91 Å (84° apart), 2 In at 3.39 Å and 8 Y (2 at 3.55, 4 at 3.61 and 2 at 3.76 Å)", "Y3": "4 In (2 at 3.27 and 2 at 3.30 Å), 8 Y at 3.55 to 3.89 Å and 1 Ir at 3.57 Å", "Y4": "2 Ir at 2.82 Å (87° apart), 2 In at 3.32 and 3.38 Å and 8 Y at 3.55 to 3.72 Å", "Ir": "9 Y at 2.82 to 3.57 Å", "In": "9 Y at 3.27 to 3.39 Å"}, "shortest_distances_of_other_pairs_Å": {"Ir–Ir": 3.89, "In–In": 3.89}, "lowest_mixture_of_other_formulas": [{"formula": "Y8IrIn3", "space_group": "P6_3mc", "share_of_atoms": 0.889, "formation_energy_eV_per_atom": -0.608, "structure_is_by_analogy": true}, {"formula": "Y7Ir3", "space_group": "Pnma", "share_of_atoms": 0.062, "formation_energy_eV_per_atom": -0.713, "structure_is_by_analogy": true}, {"formula": "Y5Ir3", "space_group": "P4/ncc", "share_of_atoms": 0.049, "formation_energy_eV_per_atom": -0.832, "structure_is_from": "the Materials Project"}], "energy_above_that_mixture_meV_per_atom": 44}, "run_times": {"relaxation_and_ground_state": ["The learned potential PET-MAD, first guess at the structure, which DFT may not use (9 atoms): 8 s on 4 vCPUs (AMD EPYC).", "r²SCAN single point, 6 runs (9 atoms): from 12 s (128 k-points, light settings) to 39 s (160 k-points, spin-polarised, light settings) on 4 vCPUs (AMD EPYC), summing to 2.8 min.", "r²SCAN single point, 10 runs (spin-polarised): from 19 s (9 atoms, 128 k-points, light settings) to 67 s (18 atoms, 168 k-points) on 16 vCPUs (AMD EPYC), summing to 7.6 min.", "r²SCAN relaxation, 2 runs (spin-polarised): 51 s (9 atoms, 150 k-points, 9 steps) and 3.1 min (18 atoms, 80 k-points, 6 steps) on 16 vCPUs (AMD EPYC).", "r²SCAN single point with band energies (9 atoms, 336 k-points, bands at 164 k-points, spin-polarised): 42 s on 16 vCPUs (AMD EPYC).", "r²SCAN single point with density of states (9 atoms, 80 k-points, 640-point k-mesh for the density of states, spin-polarised): 21 s on 16 vCPUs (AMD EPYC).", "r²SCAN+SOC single point with density of states (9 atoms, 80 k-points, 640-point k-mesh for the density of states): 47 s on 16 vCPUs (AMD EPYC).", "Together these used 3.8 vCPU-hours."]}}